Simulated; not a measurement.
{"formula": "Hf5MnRu4", "space_group": "P4/mmm", "property": "magnetocrystalline anisotropy and orbital moments", "method": {"name": "r²SCAN with spin–orbit coupling, in the projected form, by second variation, summed by tetrahedra", "program": "dft", "known_error": "On 20 ferromagnetic metals in our tests, given their measured structures and orders, it had the measured easy direction for 16 and the anisotropy constant within a factor of two for 10, but another order can reverse its sign. r²SCAN has no unique form for spins that can tilt. On 60 random magnets with small cells, in the DFT code but with smearing, older PAW data and coarser k-meshes, the spin–orbit part in its multicollinear form, which we trust less, differed from the projected form's by a median of 21%, and had the other sign for 6. In the projected form, second variation came within 10% of self-consistent runs for 56 of the 58 of those that had both."}, "notes": ["With so heavy an element, second variation can be a third off a self-consistent result.", "The anisotropy is for 0 K, and includes the dipolar energy. We haven't tested the orbital moments against measurements.", "An element's sites are numbered as they come in the structure."], "caution": "The crystal's structure or ground state is in some doubt; see the notes after the results.", "structure": {"cell": {"a": 3.211, "c": 16.088}, "sites": [["Hf", "1a", 0, 0, 0], ["Hf", "2g", 0, 0, 0.2026], ["Hf", "2g", 0, 0, 0.4048], ["Mn", "1d", 0.5, 0.5, 0.5], ["Ru", "2h", 0.5, 0.5, 0.1003], ["Ru", "2h", 0.5, 0.5, 0.3004]], "relaxed_in": "r²SCAN", "starting_structure": "a calculated one from the Alexandria database"}, "values": {"anisotropy_constant_MJ_per_m3": 0.12, "anisotropy_energy_meV_per_magnetic_atom": 0.13, "easy_axis": "c", "direction_is_clear_of_the_k_point_error": true, "orbital_moments_μB": {"spins along c": {"Hf3": -0.004, "Mn": 0.015}, "spins along a": {"Hf3": -0.005, "Mn": 0.009}}}, "ground_state": {"method": "r²SCAN", "program": "dft", "energy_above_hull_meV_per_atom": 28, "magnetic_order": "ferromagnetic", "kind_of_order_is_decided_in_this_method": false}, "notes_on_the_results": {"notes": ["Spin–orbit coupling is added to the collinear state by second variation. In r²SCAN the spin moments within atomic spheres are Hf3 −0.04, Mn 0.29 μB.", "The easy axis is c. Spins at right angles to it, along a, cost 0.129 meV per magnetic atom more, so K = 0.124 MJ/m³, to within about 0.040 from the k-points and how they are summed.", "In meV per magnetic atom, the energy along a less that along c is made of +0.046 from spin–orbit coupling in second variation with smearing, +0.083 from removing the smearing and +0.000 from the dipolar fields between the atoms (without a sample's shape). Half the change in each element's spin–orbit energy is Hf +0.009, Mn +0.035, Ru +0.007. That splits what two elements cause together equally between them, and would add up to the first part if second order were exact. The shares leave out what removing the smearing adds, so they are at best a rough guide to which element causes the anisotropy.", "Orbital moments are means over a site's atoms, projected on orthogonalised (Löwdin) atomic orbitals, in second variation, and positive where parallel to the atom's spin.", "The dipolar part is summed over the spin density of the run without spin–orbit coupling. It leaves out each atom's field on itself, taking an atom to be all the points that lie nearest to it.", "In its projected form, r²SCAN sees the spin density only along the direction that is being tested, so a tilt of the spins away from that direction has no exchange field.", "The finest k-mesh has 2,304 points. The directions' energies are summed on it by tetrahedra, which have no smearing but converge more slowly with the k-mesh. The density, the spin and orbital moments and the elements' shares have a Gaussian smearing of 0.1 eV. The PAW data and the cutoff, of 528 eV, are the defaults of the DFT code.", "The remaining notes are on the crystal's structure and ground state.", "The magnetic order is undecided, since the lowest states are too close to rank with confidence. DFT often gives a metal weak moments that the real one lacks, so this one's may not be real."]}, "run_times": {"this_property": ["r²SCAN single point (10 atoms, 288 k-points, spin-polarised): 70 s on 8 vCPUs (Intel Xeon).", "NumPy and SciPy, dipolar sum over the spin density: 7 s on 8 vCPUs (Intel Xeon).", "r²SCAN single point with force-theorem magnetic anisotropy, continued from the converged state (10 atoms, 288 k-points, 2,304-point k-mesh for the non-self-consistent bands, spin-polarised): 5.9 min on 8 vCPUs (Intel Xeon).", "Together these used 57 vCPU-minutes."]}}